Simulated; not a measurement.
{"formula": "Ca2BiO2(AsO4)", "space_group": "Cmc2_1", "property": "spontaneous polarisation and its reversal", "method": {"name": "r²SCAN, by the Berry phase along a path from a relaxed non-polar structure, at 0 K", "program": "The DFT code, with our own scripts for that structure, the path, the branch and the barrier", "known_error": "In our tests on 22 ferroelectric phases, the polarisation at 0 K was typically 28% from the one measured at finite temperature and usually too high, by half or more in all five with barriers under 5 meV per atom. At worst it was 6.6 times the measured one in SrBi₂Ta₂O₉ and 3.5 times in Sn₂P₂S₆, or 1.9 and 2.3 times other published values, which we took up only after seeing those misses. No measurement tests the barrier or the field."}, "notes": ["The polarisation is the change from the reference, a non-polar structure halfway to the reversed crystal, on the one branch that the Berry phase follows over 7 points of a path from there to the crystal, which are interpolated and not relaxed. It is the charge that this route carries, and one that moves other atoms, or turns whole molecules, can give another size or the opposite sign.", "The reference was relaxed with its symmetry held, and is given with its own axes, origin and order of sites.", "The reference is the top of the path. Another route could be easier.", "The ideal field comes from the path's steepest slope of the energy against the polarisation, with the whole crystal turning over at once. Real crystals switch at far lower fields, by moving the walls between domains, if they don't break down first.", "Where a cation has a lone pair, as Pb, Bi and Sn can, r²SCAN can greatly overstate the polar distortion, as it did in PbTiO₃ and Sn₂P₂S₆.", "The values leave out spin–orbit coupling.", "The remaining notes are on the crystal's structure and ground state.", "With spin–orbit coupling a gap in r²SCAN is usually too narrow, so it needn't be nearer the real one than the gap without."], "values": {"spontaneous_polarisation_μC_per_cm2": 15.3, "switching_barrier_upper_bound_meV_per_atom": 52.1, "polar_well_depth_upper_bound_meV_per_atom": 52.1, "ideal_switching_field_upper_bound_MV_per_cm": 64.0, "its_components_along_the_axes_μC_per_cm2": {"c": 15.3}, "quanta_between_branches_μC_per_cm2": {"c": 30.3}, "shifts_along_the_polarisation_Å": {"Ca": 0.21, "Bi": 0.26, "As": -0.04, "O1": 0.59, "O2": 0.31, "O3": 0.21, "O4": -0.66}, "reference_band_gap_eV": 3.79, "reference_energy_above_the_crystal_meV_per_atom": 52.1, "reference_structure": {"space_group": "Cmcm", "cell": {"a": 8.904, "b": 12.967, "c": 5.669}, "sites": [["Ca", "8g", 0.1998, 0.1012, 0.25], ["Bi", "4c", 0, 0.4197, 0.25], ["As", "4c", 0, 0.8093, 0.25], ["O", "8e", 0.35, 0, 0], ["O", "8f", 0, 0.114, 0.5082], ["O", "8g", 0.1574, 0.7388, 0.25]]}}, "structure": {"cell": {"a": 8.873, "b": 11.927, "c": 5.552}, "sites": [["Ca", "8b", 0.1973, 0.106, 0], ["Bi", "4a", 0, 0.4099, 0.0095], ["As", "4a", 0, 0.1821, 0.4561], ["O", "4a", 0, 0.0523, 0.3272], ["O", "4a", 0, 0.1822, 0.7599], ["O", "8b", 0.1523, 0.4977, 0.7497], ["O", "8b", 0.1565, 0.2447, 0.3439]], "relaxed_in": "r²SCAN", "starting_structure": "a measured one from the Crystallography Open Database"}, "ground_state": {"method": "r²SCAN", "program": "dft", "energy_above_hull_meV_per_atom": 0, "magnetic_order": "none"}, "notes_on_the_results": {"notes": ["The shifts of the crystal's sites run from the reference to the crystal, and are measured from the mean of the O atoms. The largest shift in any direction is 0.94 Å, of O.", "The path has a gap at every point that was calculated.", "Of three possible references that were found, DFT was given only the one that a learned potential, PET-OMat, chose after relaxing each itself. No value here is the potential's.", "The remaining notes are on the crystal's structure and ground state.", "Without spin–orbit coupling, a wide gap in r²SCAN of an oxide of Bi is typically within about 10% of the measured edge of absorption."]}, "run_times": {"this_property": ["The learned potential PET-OMat, screening of polarisation-switching paths (20 atoms, 3 paths): 22 s on 4 vCPUs (AMD EPYC).", "r²SCAN relaxation, 2 runs (20 atoms): 6 s (32 k-points, 2 steps) and 33 s (36 k-points, 11 steps) on 16 vCPUs (AMD EPYC).", "r²SCAN single point (20 atoms, 120 k-points): 27 s on 4 vCPUs (Intel Xeon).", "r²SCAN single point with band energies (20 atoms, 32 k-points, bands at 58 k-points): 18 s on 16 vCPUs (AMD EPYC).", "r²SCAN single point with band energies (20 atoms, 32 k-points, bands at 10 k-points): 15 s on 4 vCPUs (Intel Xeon).", "r²SCAN single point with Berry-phase polarisation, 7 runs (20 atoms, 80 k-points): 97 s to 2.0 min each on 4 vCPUs (Intel Xeon), summing to 13 min.", "Together these used 72 vCPU-minutes."]}}